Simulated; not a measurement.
{"formula": "C8H9BrN2O4", "space_group": "P-1", "property": "Bader charges", "method": {"name": "r²SCAN+rVV10, with Bader's analysis of the density", "program": "our DFT code", "known_error": "In our tests on over 100 crystals, our DFT code's and VASP's mean charges of an element differed by 0.01 e in the median, and by about 0.3 e at most, in perchlorates, where our DFT code's match a calculation with all the electrons."}, "notes": ["Sites are numbered by element in the order of the structure's list, and are given only where an element's atoms differ by 0.05 e or more.", "A Bader charge is not an oxidation state: in a salt it's usually smaller, and in an alloy it also counts how the atoms share the space.", "Our own script averages the atoms' charges, and gives any maximum of the density on a bond between two like atoms of a non-metal or metalloid to those atoms.", "The remaining notes are on the crystal's structure and ground state.", "In a crystal of molecules, the gap in r²SCAN+rVV10 was typically 35 to 45% narrower than by G₀W₀ in our tests."], "values": {"mean_charges_e": {"C": 0.39, "H": 0.14, "O": -0.85, "N": -0.46, "Br": -0.04}, "charges_of_unlike_sites_e": {"C1": 0.46, "C2": 0.45, "C3": 0.22, "C4": 0.06, "C5": -0.08, "C6": 0.02, "C7": 1.6, "C8": 0.41, "H1": 0.08, "H2": 0.11, "H3": 0.14, "H4": 0.11, "H5": 0.06, "H6": 0.53, "H7": 0.07, "H8": 0.06, "H9": 0.06, "O1": -0.47, "O2": -0.51, "O3": -1.15, "O4": -1.25, "N1": -1.35, "N2": 0.43}, "mean_basin_volumes_Å3": {"C": 8.5, "H": 5.7, "O": 16.3, "N": 10.2, "Br": 34.3}}, "structure": {"cell": {"a": 7.32, "b": 7.493, "c": 9.236, "alpha": 98.13, "beta": 105.99, "gamma": 92.45}, "sites": [["C", "2i", 0.0107, 0.204, 0.0983], ["C", "2i", 0.0156, 0.3006, 0.8805], ["C", "2i", 0.0986, 0.2021, 0.6429], ["C", "2i", 0.1031, 0.3604, 0.766], ["C", "2i", 0.171, 0.7127, 0.1161], ["C", "2i", 0.1772, 0.7727, 0.9774], ["C", "2i", 0.3409, 0.7946, 0.9209], ["C", "2i", 0.4517, 0.8464, 0.7127], ["H", "2i", 0.0251, 0.4675, 0.715], ["H", "2i", 0.0471, 0.85, 0.4216], ["H", "2i", 0.0696, 0.1587, 0.2061], ["H", "2i", 0.1737, 0.0903, 0.6877], ["H", "2i", 0.2507, 0.4142, 0.8218], ["H", "2i", 0.2662, 0.2381, 0.0359], ["H", "2i", 0.3911, 0.8808, 0.5998], ["H", "2i", 0.4427, 0.0459, 0.2176], ["H", "2i", 0.4838, 0.2816, 0.2966], ["O", "2i", 0.2163, 0.4102, 0.5156], ["O", "2i", 0.2309, 0.1251, 0.4433], ["O", "2i", 0.2944, 0.8293, 0.777], ["O", "2i", 0.4945, 0.2195, 0.0064], ["N", "2i", 0.122, 0.2471, 0.0121], ["N", "2i", 0.1895, 0.2513, 0.5254], ["Br", "2i", 0.3717, 0.6495, 0.2697]], "relaxed_in": "r²SCAN+rVV10", "starting_structure": "a measured one from the Crystallography Open Database"}, "ground_state": {"method": "r²SCAN+rVV10", "program": "our DFT code", "energy_above_hull_meV_per_atom": 383, "magnetic_order": "none"}, "run_times": {"this_property": ["Our DFT code, r²SCAN+rVV10 single point with Bader charges (48 atoms, 96 k-points): 35 s on 16 vCPUs (AMD EPYC)."]}}